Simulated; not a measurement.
{"formula": "Sr2Au3InAl4", "space_group": "P-4m2", "property": "plasma frequency and Fermi velocity", "method": {"name": "r²SCAN", "program": "The DFT code and BoltzTraP2 26.3.1", "known_error": "In our tests on 28 metals, its plasma frequencies missed the measured ones by 13% in the median and were mostly too high, most of all in the magnets Fe and FeSn, at 1.7 and 2.6 times the measured."}, "notes": ["BoltzTraP2 interpolated the bands from 594 irreducible k-points. The sums over the Fermi surface are at 300 K, without spin–orbit coupling. The plasma frequency is Drude's, unscreened. All electrons are taken to have one mean free path λ, which isn't calculated. Correlations that make electrons heavier are left out."], "values": {"plasma_frequency_eV": 5.06, "rms_fermi_velocity_1e5_m_per_s": 7.2, "resistivity_times_mean_free_path_1e-16_ohm_m2": 14.3, "lowest_plasma_frequency_eV": 3.49, "highest_plasma_frequency_eV": 5.68, "resistivity_times_mean_free_path_along_best_axis_1e-16_ohm_m2": 11.3, "resistivity_times_mean_free_path_along_worst_axis_1e-16_ohm_m2": 30.6}, "structure": {"cell": {"a": 4.465, "c": 10.965}, "sites": [["Sr", "2g", 0, 0.5, 0.2549], ["Au", "1a", 0, 0, 0], ["Au", "2g", 0, 0.5, 0.6231], ["In", "1b", 0.5, 0.5, 0], ["Al", "1c", 0.5, 0.5, 0.5], ["Al", "1d", 0, 0, 0.5], ["Al", "2g", 0, 0.5, 0.8554]], "relaxed_in": "r²SCAN", "starting_structure": "a calculated one from the Alexandria database"}, "ground_state": {"method": "r²SCAN", "program": "dft", "energy_above_hull_meV_per_atom": 28, "magnetic_order": "none"}, "notes_on_the_results": {"notes": ["The plasma frequency is 5.68 eV in the ab plane and 3.49 along c, with a root mean square of 5.06. On their own k-mesh, these sums have 0.41 states per eV and atom at the Fermi level.", "The resistivity times λ is 11.3 × 10⁻¹⁶ Ω m² in the ab plane and 30.6 along c, with a harmonic mean of 14.3."]}, "run_times": {"this_property": ["r²SCAN single point with band energies (10 atoms, 196 k-points, bands at 50 k-points): 24 s on 4 vCPUs (AMD EPYC).", "r²SCAN single point with band energies, 6 runs (10 atoms, 196 k-points): from 11 s (bands at 243 k-points) to 23 s (bands at 594 k-points) on 16 vCPUs (AMD EPYC), summing to 1.8 min.", "BoltzTraP2, band interpolation and Boltzmann transport, 4 runs (10 atoms, 6 bands): from 7 s (50 irreducible k-points) to 9 s (594 irreducible k-points) on 4 vCPUs (AMD EPYC), summing to 32 s.", "Together these used 33 vCPU-minutes."]}}